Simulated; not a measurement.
{"material": "amorphous As₂₈Ge₂₆Se₂₈Te₁₈", "nominal_atomic_percent": {"As": 28.0, "Ge": 26.0, "Se": 28.0, "Te": 18.0}, "how_its_cells_were_made": "A learned potential (a NEP) cooled 6 melts of about 100 atoms (starting temperature 1200 K) at 0.7 K/ps, under 0.3 GPa, and another, PET-MAD, annealed them. VASP, in r²SCAN+rVV10 without spin, then relaxed each glass's atoms and volume at 0 K. The melts were cooled under a load, which was chosen to bring six trial glasses near their measured densities. So fast a quench leaves more disorder than a real glass has, and the composition may really crystallise or unmix.", "cell": "Number 4 of 6. One cell's values scatter about the glass's.", "atoms_in_the_cell": {"As": 28, "Ge": 26, "Se": 28, "Te": 18}, "structure": {"method": "A learned potential's quench, last relaxed in r²SCAN+rVV10 by our DFT code.", "cubic_cell_side_angstrom": 14.269, "positions_angstrom": {"As": [[0.56, 8.62, 4.74], [6.73, 7.12, 13.57], [2.65, 3.51, 8.84], [13.0, 8.76, 6.43], [3.81, 5.59, 6.88], [13.42, 2.32, 10.53], [11.46, 9.27, 2.78], [9.19, 3.67, 3.07], [7.58, 0.32, 13.63], [13.6, 10.3, 3.37], [9.99, 7.51, 14.22], [12.24, 13.21, 10.47], [7.62, 9.77, 10.29], [3.5, 9.59, 11.5], [11.17, 3.92, 0.47], [10.4, 7.86, 11.8], [10.17, 4.52, 5.21], [1.99, 10.49, 5.65], [11.38, 4.51, 9.44], [9.1, 1.76, 9.52], [1.81, 4.15, 6.57], [2.56, 1.02, 9.07], [6.89, 3.57, 4.05], [0.74, 4.24, 10.29], [0.1, 11.86, 6.63], [9.67, 0.92, 12.39], [10.15, 1.52, 3.89], [12.42, 10.98, 5.45]], "Ge": [[1.51, 12.79, 11.95], [11.16, 1.49, 14.24], [8.2, 5.24, 8.26], [2.86, 4.26, 3.35], [10.25, 0.19, 1.84], [1.38, 9.24, 12.78], [0.43, 2.22, 0.38], [6.16, 5.6, 2.63], [6.76, 10.48, 6.69], [11.21, 0.56, 8.75], [9.14, 6.76, 5.22], [9.83, 12.08, 8.17], [1.57, 5.17, 0.35], [4.36, 7.64, 12.89], [13.55, 0.12, 3.19], [1.09, 0.87, 11.1], [3.06, 14.07, 3.95], [7.13, 9.46, 14.1], [7.92, 7.48, 11.39], [11.43, 7.79, 4.8], [4.35, 1.07, 13.16], [11.15, 5.53, 11.68], [7.17, 9.63, 3.38], [5.88, 2.17, 2.27], [2.46, 7.61, 10.41], [4.83, 12.48, 9.58]], "Se": [[12.17, 5.56, 4.37], [3.7, 5.84, 11.44], [13.23, 0.53, 13.63], [13.22, 1.73, 8.2], [0.73, 5.0, 2.68], [10.29, 6.36, 8.38], [3.92, 3.45, 1.38], [8.4, 13.15, 1.13], [11.92, 12.83, 2.47], [10.72, 13.71, 6.7], [5.25, 14.21, 2.52], [2.16, 2.27, 12.73], [0.22, 7.79, 11.27], [12.42, 2.26, 3.3], [8.13, 2.99, 7.53], [6.67, 12.72, 5.97], [9.41, 9.8, 0.37], [7.19, 6.69, 6.67], [9.54, 4.29, 12.96], [11.73, 11.18, 9.32], [7.21, 5.4, 10.39], [8.82, 11.11, 3.79], [3.02, 2.63, 5.08], [5.56, 9.25, 5.08], [7.42, 2.47, 0.43], [5.66, 10.03, 1.6], [8.09, 7.25, 3.06], [1.28, 0.32, 1.9]], "Te": [[13.6, 5.65, 8.6], [14.09, 11.26, 13.29], [8.03, 13.58, 9.5], [5.43, 9.61, 8.78], [2.15, 7.44, 7.8], [6.54, 11.15, 12.24], [3.45, 12.88, 13.64], [9.19, 9.78, 7.21], [2.62, 11.46, 3.31], [4.39, 13.27, 7.0], [2.15, 11.76, 9.62], [2.47, 7.87, 0.61], [0.24, 14.21, 5.59], [4.81, 1.06, 10.42], [10.51, 12.72, 12.35], [4.05, 6.44, 4.27], [13.24, 4.66, 13.19], [12.45, 7.69, 0.94]]}}, "density": {"method": "The volume that VASP's r²SCAN+rVV10 gave after the learned potential's quench.", "known_error": "It was about 4% under the measured density in 32 chalcogenide glasses and films.", "g_per_cm3": 4.85}, "thermal_conductivity": {"method": "Calculated by the harmonic theory of Allen and Feldman, in r²SCAN+rVV10 without spin, by our plane-wave PAW DFT code. That relaxed the cell's atoms again at its volume, to 0.003 eV/Å, and found its force constants by perturbation theory, at 300 eV and Γ. They were interpolated to 4×4×4 wavevectors, with the long-ranged forces of the Born charges. A mode's diffusivity sums its couplings to the others by the heat flux, and we gave that sum's delta function a Gaussian's standard deviation of 0.39 meV, which is four spacings of the lower half of the modes. The modes have Bose–Einstein statistics, and the structure is frozen at every temperature. Anharmonicity, the long free paths of sound waves, any electrons' heat and a film's interfaces are left out.", "known_error": "It usually reads low, and it failed its check on changes. For about 35 chalcogenide glasses and films at room temperature, it gave a median of about 0.75 of the measured value, and 0.6 to 1.15 for eight in ten. Most bulk selenides read about 0.7, as did Ge₂Sb₂Te₅, the best-measured film, while one laboratory's films and two Te-rich glasses mostly read high. It followed the changes among bulk Ge–Ga–Se glasses, but among like tellurides it did worse than assuming none. Other temperatures are unchecked, and many such glasses soften or crystallise below 600 K.", "at_300_k_w_per_m_k": 0.147, "along_x_y_and_z_at_300_k_w_per_m_k": [0.135, 0.146, 0.162], "by_temperature_w_per_m_k": {"100 K": 0.134, "150 K": 0.142, "200 K": 0.145, "250 K": 0.147, "300 K": 0.147, "400 K": 0.148, "500 K": 0.149, "600 K": 0.149}}, "dielectric_response": {"method": "Perturbation theory in r²SCAN+rVV10 by our DFT code, on one shifted k-point, with the ions' part from the harmonic modes at Γ. One soft mode can dominate that part in a cell.", "known_error": "These weren't checked against measurements, and defect levels in a quenched cell's gap can inflate them. In 99 chalcogenide cells the electronic constant was a median 6% above that of a method in VASP, and the static one 9%. In this cell, the program warned that the k-points may be too few for this response.", "electronic_dielectric_constant": 12.0, "static_dielectric_constant": 17.4, "mean_born_charges_e": {"As": 0.26, "Ge": 2.16, "Se": -1.57, "Te": -1.08}}, "run_times": ["r²SCAN+rVV10 relaxation, perturbation theory with a field and Allen–Feldman sums in our DFT code (100 atoms): 1,087 s on 16 vCPUs (AMD EPYC)."]}